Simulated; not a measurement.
{"formula": "Ta2ZnC", "space_group": "P6_3/mmc", "property": "Bader charges", "method": {"name": "r²SCAN, with Bader's analysis of the density", "program": "our DFT code", "known_error": "In our tests on over 100 crystals, our DFT code's and VASP's mean charges of an element differed by 0.01 e in the median, and by about 0.3 e at most, in perchlorates, where our DFT code's match a calculation with all the electrons."}, "notes": ["A Bader charge is not an oxidation state: in a salt it's usually smaller, and in an alloy it also counts how the atoms share the space.", "Our own script averages the atoms' charges, and gives any maximum of the density on a bond between two like atoms of a non-metal or metalloid to those atoms.", "Electrons between the atoms, as in an electride, count as an atom's unless the density has a maximum there.", "The values leave out spin–orbit coupling."], "values": {"mean_charges_e": {"Ta": 1.33, "Zn": -0.61, "C": -2.05}, "mean_basin_volumes_Å3": {"Ta": 14.1, "Zn": 17.7, "C": 11.0}}, "structure": {"cell": {"a": 3.106, "c": 13.627}, "sites": [["Ta", "4f", "1/3", "2/3", 0.5893], ["Zn", "2c", "1/3", "2/3", 0.25], ["C", "2a", 0, 0, 0]], "relaxed_in": "r²SCAN", "starting_structure": "a calculated one from the Open Quantum Materials Database"}, "ground_state": {"method": "r²SCAN", "program": "our DFT code", "energy_above_hull_meV_per_atom": 79, "magnetic_order": "none"}, "notes_on_the_results": {"notes": ["The remaining notes are on the crystal's structure and ground state.", "Spin–orbit coupling takes the ground state's density of states at the Fermi level from 0.23 to 0.17 per eV per atom."]}, "run_times": {"this_property": ["Our DFT code, r²SCAN single point with Bader charges (8 atoms, 1,024 k-points): 32 s on 4 vCPUs (AMD EPYC)."]}}